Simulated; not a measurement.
{"formula": "C28H16Br4N4", "space_group": "P-1", "property": "orbital make-up of the electronic states", "method": {"name": "r²SCAN+rVV10, with Löwdin's projections of the states", "program": "our DFT code", "known_error": "In our tests on 61 crystals, our DFT code and VASP agreed within 0.05 eV on a centre and 1 point on a share nine times in ten, but another choice of orbitals often changes a share by 10 to 60% of itself, and typically moves a centre by 0.1 eV, or by 0.3 for an early metal's d and 0.7 for a metal's p."}, "notes": ["Our DFT code projects the states on free atoms' orbitals, made orthogonal by Löwdin's method, and our own script averages over energy, so counts and shares are approximate.", "A shell's centre is the mean energy of the middle 80% of its filled states, over all its element's atoms, and its marks are the means around their 10% and 90% points. Its count includes its share of the bonds, so a formally empty shell has one too.", "What a shell has below the lowest energy that is counted, as in the 2s bands of N, O and F, is left out, so its count can be short.", "Energies are from the valence-band top, and states are counted down to −12 eV. A shell may have gaps between its marks, so its centre is a mean and needn't be a level. Weight in a distant band can pull a mark far out, and the centre too.", "The shares of the highest filled and the lowest empty state are means over any states that are degenerate with them. Those within 0.3 eV can differ, since a flatter band nearby can outweigh that state.", "The rest of the states lies in shells that aren't named, such as most elements' outer s, or in no orbital, as between the atoms.", "These states are calculated without spin–orbit coupling, which would split Br 4p.", "The remaining notes are on the crystal's structure and ground state.", "In a crystal of molecules, the gap in r²SCAN+rVV10 was typically 35 to 45% narrower than by G₀W₀ in our tests."], "structure": {"cell": {"a": 5.988, "b": 10.023, "c": 10.968, "alpha": 68.4, "beta": 85.05, "gamma": 79.41}, "sites": [["C", "2i", 0.0196, 0.3017, 0.0559], ["C", "2i", 0.0924, 0.8286, 0.6755], ["C", "2i", 0.108, 0.1133, 0.7914], ["C", "2i", 0.1234, 0.1241, 0.2761], ["C", "2i", 0.1629, 0.1763, 0.656], ["C", "2i", 0.1806, 0.1903, 0.139], ["C", "2i", 0.186, 0.6553, 0.8941], ["C", "2i", 0.2427, 0.7211, 0.7592], ["C", "2i", 0.2585, 0.0076, 0.8758], ["C", "2i", 0.3642, 0.5496, 0.3313], ["C", "2i", 0.3695, 0.1338, 0.607], ["C", "2i", 0.4557, 0.5165, 0.4452], ["C", "2i", 0.4689, 0.9761, 0.3088], ["C", "2i", 0.4738, 0.9585, 0.8286], ["H", "2i", 0.0569, 0.8493, 0.1728], ["H", "2i", 0.0638, 0.3502, 0.9529], ["H", "2i", 0.0384, 0.2588, 0.5914], ["H", "2i", 0.1343, 0.8821, 0.5725], ["H", "2i", 0.219, 0.9586, 0.9794], ["H", "2i", 0.3085, 0.5704, 0.9581], ["H", "2i", 0.409, 0.6863, 0.7231], ["H", "2i", 0.4144, 0.1796, 0.5038], ["N", "2i", 0.2686, 0.0183, 0.3585], ["N", "2i", 0.3811, 0.1477, 0.0891], ["Br", "2i", 0.1127, 0.4662, 0.317], ["Br", "2i", 0.4789, 0.6738, 0.1721]], "relaxed_in": "r²SCAN+rVV10", "starting_structure": "a measured one from the Crystallography Open Database"}, "values": {"filled_shells": {"C 2p": {"electrons_per_atom": 2.7, "centre_eV": -4.78, "lower_mark_eV": -9.3, "upper_mark_eV": -0.9}, "H 1s": {"electrons_per_atom": 0.7, "centre_eV": -5.66, "lower_mark_eV": -9.5, "upper_mark_eV": -3.3}, "N 2p": {"electrons_per_atom": 3.5, "centre_eV": -3.75, "lower_mark_eV": -9.2, "upper_mark_eV": -0.4}, "Br 4p": {"electrons_per_atom": 4.9, "centre_eV": -2.86, "lower_mark_eV": -6.5, "upper_mark_eV": -1.3}}, "shares_within_0.3_eV_of_the_valence_band_top_percent": {"C 2p": 65, "N 2p": 17, "Br 4p": 14, "H 1s": 1, "the rest": 3}, "shares_within_0.3_eV_of_the_conduction_band_bottom_percent": {"C 2p": 62, "N 2p": 35, "the rest": 3}, "shares_of_the_highest_filled_state_percent": {"C 2p": 79, "N 2p": 19, "the rest": 1}, "shares_of_the_lowest_empty_state_percent": {"C 2p": 66, "N 2p": 31, "the rest": 3}}, "ground_state": {"method": "r²SCAN+rVV10", "program": "our DFT code", "energy_above_hull_meV_per_atom": 398, "magnetic_order": "none"}, "notes_on_the_results": {"notes": ["The remaining notes are on the crystal's structure and ground state.", "Its volume ends 6% smaller than in the measured structure from which it began. The calculation leaves out thermal and zero-point expansion."]}, "run_times": {"this_property": ["Our DFT code, r²SCAN+rVV10 single point with density of states (52 atoms, 45 k-points, 360-point k-mesh for the density of states): 5.1 min on 16 vCPUs (Intel Xeon)."]}}